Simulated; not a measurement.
{"formula": "Sc3Mg2In", "space_group": "P-3m1", "property": "dilute substitutional solute", "of": {"solute": "Cu"}, "method": {"name": "r²SCAN supercell, relaxed in a fixed cell and corrected for its strain", "program": "dft", "known_error": "In pure non-magnetic metals, plain r²SCAN missed 22 measured heats of solution by 0.13 eV on average and up to 0.5, 32 changes of volume by 0.6 Å³ and up to 3.8, with transition metals' the worst, and 18 bindings with a vacancy by 0.07 eV and up to 0.2, and all three heats at saturation were 0.3 to 0.7 eV too high; no compound was checked; no magnet was checked in this functional."}, "notes": ["One atom of Cu took the place of one of Mg or In or Sc in an antiferromagnetic supercell of 48 atoms that repeats every 10.0 Å, and the atoms were relaxed in the fixed cell. Each of four unlike sites was calculated.", "An element's sites are numbered in the order in which the structure lists them."], "caution": "The crystal's structure or ground state is in some doubt; see the notes after the results.", "structure": {"cell": {"a": 5.041, "c": 6.185}, "sites": [["Sc", "1a", 0, 0, 0], ["Sc", "2d", "1/3", "2/3", 0.3343], ["Mg", "2d", "1/3", "2/3", 0.8443], ["In", "1b", 0, 0, 0.5]], "relaxed_in": "r²SCAN", "starting_structure": "a guess, made by putting other elements into another crystal's structure, and relaxing or resizing it with learned potentials"}, "values": {"replaces": "Mg", "heat_of_solution_from_its_element_eV": -0.09, "chemical_potential_of_the_replaced_atom_for_that_heat_from_its_element_eV": -0.01, "heat_of_solution_at_saturation_eV": 0.36, "change_of_volume_Å3_per_solute_atom": -11.5}, "ground_state": {"method": "r²SCAN", "program": "dft", "energy_above_hull_meV_per_atom": 6, "magnetic_order": "antiferromagnetic", "kind_of_order_is_decided_in_this_method": false}, "notes_on_the_results": {"notes": ["Its heat of solution on Mg is −0.09 eV, counted from fcc Cu (space group Fm-3m), so dissolving it gives off heat. That is for the growth of the host that favours the solute most, with a chemical potential, counted from the element at 0 K, of −0.01 eV for Mg, in equilibrium with solid Sc₃In from the Materials Project, solid Sc₂In from the Materials Project and solid ScMg₃ from the Materials Project. The heat would be 0.03 eV on In, 0.88 eV on Sc1 and 0.96 eV on Sc2, in the growth that favours each. At saturation the heat on Mg is 0.36 eV, with chemical potentials, counted from the elements at 0 K, of −0.46 eV for Cu and −0.01 eV for Mg, in equilibrium with solid Sc₃In from the Materials Project, solid Sc₂In from the Materials Project, solid ScMg₃ from the Materials Project and solid ScMg₄Cu (structure by analogy). That heat depends on how stable solid ScMg₄Cu really is, for which only a predicted structure was used. The higher the heat at saturation, the less dissolves.", "With the Cu on Mg, relaxing moves the nearest atoms: 8 Sc by 0.04 to 0.18 Å inwards; 3 Mg by 0.04 Å outwards; 2 In by 0.10 Å outwards. The Cu ends 0.32 Å off the site, and as nearest neighbours has 8 Sc at 2.67 to 3.32 Å, 3 Mg at 3.34 to 3.40 Å and 2 In at 3.89 Å. By the cell's stress and the host's bulk modulus, each atom of Cu would shrink the crystal by 11.5 Å³, or 51% of a mean atom's volume. For the fixed cell's strain, 0.01 eV has been taken off its energy there. The Cu itself has next to no moment. The cell has a net moment of 0.97 μB.", "On In the Cu would change the volume by −10.1 Å³, and has 8 Sc at 2.95 Å and 6 Mg at 3.62 to 3.68 Å. On Sc1 it would change the volume by −11.6 Å³, and has 6 Mg at 2.89 Å, 2 In at 2.98 Å and 6 Sc at 3.57 to 3.63 Å.", "With the Cu on Sc2, a check fails. It changes the moments of atoms over 5.0 Å away by up to 0.4 μB, so the supercell has left the crystal's magnetic state. That bears only on a much dearer site's figure.", "No site between the atoms was calculated. Each cell was relaxed again after the Cu had been pushed 0.3 Å off its place, so that no symmetry could hold it. That gained no more than 0.02 eV. A lower form may still have been missed. Zero-point motion and the entropy of vibrations are left out.", "The remaining notes are on the crystal's structure and ground state.", "Learned potentials relaxed some other structures of this formula and put them higher, and DFT didn't calculate them, so one may still be lower.", "The magnetic order is undecided, since the lowest states are too close to rank with confidence. DFT often gives a metal weak moments that the real one lacks, so this one's may not be real.", "In its magnetic order, a distortion strains the crystal by up to 1.1%, which is averaged out in the structure that is given."]}, "run_times": {"this_property": ["Choice of a supercell: 2 s on 16 vCPUs (AMD EPYC).", "r²SCAN single point, 15 runs (spin-polarised): from 29 s (12 atoms, 576 k-points) to 19 min (48 atoms, 144 k-points) on 16 vCPUs (Intel Xeon), summing to 64 min.", "r²SCAN relaxation in a fixed cell, 12 runs (48 atoms, 18 k-points, spin-polarised): from 2.1 min to 7.6 min (both of those: 5 steps) on 16 vCPUs (Intel Xeon), summing to 52 min.", "Together these used 31 vCPU-hours.", "Its runs, timed or not, include those on the perfect crystal, but not any shared ones behind its elements' energies and its competing phases."]}}